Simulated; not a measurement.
{"formula": "Si3N4", "space_group": "P6_3/m", "property": "point defect", "of": {"defect": "P on N's site", "site": ["N", "6h", 0.3303, 0.2991, 0.25]}, "method": {"name": "HSE06 supercell at one k-point, with the atoms relaxed from where r²SCAN left them after a search in PBEsol, and corrected for its size, with r²SCAN's changes of energy in a larger supercell of 168 atoms", "program": "VASP 6.6.1, with our DFT code for the band gap and the permittivities, and pydefect 0.10.1 for the correction", "known_error": "This sort of defect wasn't checked systematically, but donors' levels deeper than 0.1 eV were 0.3 eV from measured ones on average, and anion vacancies' 0.5 eV; those tests had no larger supercell and no relaxation in the hybrid."}, "notes": ["VASP then relaxed the perfect cell and nine of the defect's structures in HSE06, on the same lattice. The perfect cell's atoms hardly moved. The valence-band top is the perfect cell's highest level, moved by r²SCAN's step from its k-point to the true top, and the gap of 5.8 eV is HSE06's by our DFT code.", "The remaining notes are on the crystal's structure and ground state.", "The gap in r²SCAN is typically 20 to 30% too narrow, by our tests."], "caution": "Some of these results are doubtful; see the notes after them.", "values": {"host_band_gap_eV": 5.77, "stable_charges": null, "transition_levels": [{"charges": "+1/0", "above_valence_band_eV": 0.85, "below_conduction_band_eV": 4.92}, {"charges": "0/-2", "above_valence_band_eV": 5.05, "below_conduction_band_eV": 0.72}, {"charges": "-2/-4", "above_valence_band_eV": null, "below_conduction_band_eV": null}]}, "structure": {"cell": {"a": 7.606, "c": 2.906}, "sites": [["Si", "6h", 0.1755, 0.4061, 0.25], ["N", "2c", "1/3", "2/3", 0.25], ["N", "6h", 0.3303, 0.2991, 0.25]], "relaxed_in": "r²SCAN", "starting_structure": "a measured one from the Crystallography Open Database"}, "ground_state": {"method": "r²SCAN", "program": "our DFT code", "energy_above_hull_meV_per_atom": 0, "magnetic_order": "none"}, "notes_on_the_results": {"notes": ["Charges from +4 to −4 were calculated, in a supercell of 84 atoms whose images lie 9.6 Å apart. There, at one mean-value k-point, away from Γ, VASP relaxed 63 defect structures with PBEsol, and then, with r²SCAN, the best at each charge that the defect held. A relaxation stops, often at its first step in the second functional, once it is predicted to gain under 4 meV more in the first or 8 meV in the second, and that gain is counted. One that runs out of steps may have up to 50 meV left. The size correction (after Kumagai and Oba) uses a static permittivity of 7.7. Each of two sites of N had its own search through the charges. The numbers here are for the site N2, on which the defect costs least in r²SCAN, to within 0.1 eV, in mid-gap.", "The study in r²SCAN has these doubts. At a charge of −4, but for the move of the conduction-band bottom to HSE06's, electrons are bound hardly more deeply than in the perfect crystal, if at all, and may lie on the host. So that charge isn't counted. Whether a charge more negative than −2 is stable isn't known, since that turns on an energy that this method can't give. The hybrid started only from its structures, so a level beside a charge of −4 isn't settled here either.", "With r²SCAN, VASP also relaxed the states that are stable or nearly so in a larger supercell, of 168 atoms whose images lie 13.2 Å apart, and corrected them likewise. That changed their energies by +0.07 eV at +2, −0.03 eV at +1, −0.03 eV at 0, −0.04 eV at −1, 0.00 eV at −2, +0.01 eV at −3 and −0.03 eV at −4. HSE06 wasn't run in that cell, and its energies at those charges are given the same changes. A still larger cell might move a level by up to as much again, either way.", "As the Fermi level rises through the gap, the defect's charge seems to go from +1 to 0, then −2, then −4. (+1/0) lies 0.85 eV above the valence-band top and 4.92 eV below the conduction-band bottom. (0/−2) lies 5.05 eV above the valence-band top and 0.72 eV below the conduction-band bottom. It takes more than one electron at once (negative U), and there the charge −1 lies 0.27 eV higher. (−2/−4) isn't settled, and came out 5.72 eV above the valence-band top and 0.05 eV below the conduction-band bottom. It takes more than one electron at once (negative U), and there the charge −3 lies 0.29 eV higher.", "Counting from the valence-band top, the study from r²SCAN's energies, in the same gap, has (+2/+1) at 0.03 eV; (+1/0) at 0.96 eV; (0/−2) at 5.09 eV; (−2/−4) at 5.70 eV. Not all of that study's levels are settled.", "At a charge of 0, it has 3 Si at 2.10 Å, where N had 3 Si at 1.74 Å, and lies 0.8 Å off the site. At a charge of +1, with one unpaired electron and 66% of the atoms' spin on one P, it has 3 Si at 2.10 to 2.19 Å, where N had 3 Si at 1.74 Å. At a charge of −2, it has 3 Si at 2.11 to 2.16 Å, where N had 3 Si at 1.74 Å, and lies 0.8 Å off the site. At a charge of −4, it has 3 Si at 2.24 to 2.30 Å and 1 N at 2.68 Å, where N had 3 Si at 1.74 Å and 1 N at 2.81 Å, and lies 2.0 Å off the site.", "The defect's own relaxation in HSE06 gained 0.04 eV at +4, 0.14 eV at +3, 0.03 eV at +2, 0.01 eV at +1, 0.02 eV at 0, 0.02 eV at −1, 0.02 eV at −2, 0.01 eV at −3 and 0.02 eV at −4.", "The following capture's numbers are only for information, and aren't settled, since one of its two states isn't counted as stable. At a charge of −2 the defect can capture a hole from the valence-band top, which frees 4.78 eV. The atoms then move, by 4.9 amu^½ Å in mass-weighted distance, and give 1.65 eV to phonons, so the emission peaks at 3.13 eV. Of that relaxation, 0.17 eV is the correction for the cell's size, mostly for the ions' polarisation beyond it. The motion and its forces are only those within the cell. By the forces that set off that motion, the phonons' mean energy is 87 meV, and so the Huang–Rhys factor is 19. That makes the band 0.89 eV wide at half its height in the cold, and 0.92 eV at 300 K. The two states' parabolas cross 1.5 eV up, which is the classical barrier to capture without light. Any error in HSE06's gap passes into these energies. This capture is at the level (−1/−2), 4.78 eV above the valence-band top and 0.99 eV below the conduction-band bottom. That isn't among the levels above, since the state at a charge of −1 misses being stable by 0.27 eV where it comes nearest. In that state, with one unpaired electron and 48% of the atoms' spin on two Si, it has 4 Si at 2.11 to 2.55 Å, where N had 3 Si at 1.74 Å, and lies 0.9 Å off the site.", "That near the conduction-band bottom, and at so high a charge, (−2/−4) may not lie in the gap at all, given the error of the correction for the cell's size.", "The levels on the other site are only for information, and are from r²SCAN's energies in the first supercell, counted from HSE06's valence-band top. On N1 it costs 0.39 eV more in mid-gap, and has (+2/+1) at 1.65 eV; (+1/0) at 2.18 eV; (0/−2) at 5.09 eV.", "At a charge of −4 it has moved so far that it is really an interstitial beside a vacancy. An electron that might trap itself beside it wasn't sought. Only the nearest neighbours are listed, so longer bonds may be left out. An element's sites are numbered in the order in which the structure lists them.", "HSE06 often makes so wide a gap too narrow, by a few tenths of an eV or, in the widest, by over 2 eV, so levels may lie further from one edge or both than is given, and one just inside the true gap may be missed."]}, "run_times": {"this_property": ["Our DFT code, r²SCAN single point (14 atoms, 72 k-points): 5 s on 4 vCPUs (AMD EPYC).", "Our DFT code, HSE06 single point with band energies (14 atoms, 63 k-points, bands at 6 k-points): 34 s on 16 vCPUs (AMD EPYC).", "Our DFT code, r²SCAN single point with band energies (14 atoms, 160 k-points, bands at 4 k-points): 6 s on 4 vCPUs (AMD EPYC).", "Our DFT code, r²SCAN DFPT Γ-point phonons, permittivity and Born charges with their ground state (14 atoms, 72 k-points, 72-point k-mesh for the density and further k-points of its own for the field's response): 18 s on 16 vCPUs (AMD EPYC).", "pydefect, finite-size charge corrections, 88 runs: 2 to 5 s each on 4 vCPUs, summing to 3.2 min.", "Its runs, timed or not, include those on the perfect crystal, and the semilocal search for the defect's structures."]}}